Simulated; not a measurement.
{"formula": "InN", "space_group": "P6_3mc", "property": "the thermal expansion, the Grüneisen parameter, and the volume and bulk modulus when warm", "method": {"name": "quasi-harmonic phonons, starting from the crystal as relaxed in r²SCAN", "program": "The DFT code; the learned potential PET-OMAD; the learned potential PET-MAD; the learned potential PET-OMat", "settings": {"functional": "r2SCAN", "axes": false}, "run_in": "r²SCAN", "by_quantity": ["bulk modulus: r²SCAN, Reuss's bound at 300 K", "Grüneisen parameter: r²SCAN, quasi-harmonic to first order, at 300 K", "heat capacity: r²SCAN, quasi-harmonic to first order, at constant pressure, with the electrons' part, if any, at 300 K", "linear thermal expansion: r²SCAN, quasi-harmonic to first order, at 300 K; a mean over directions", "mean linear thermal expansion: r²SCAN, quasi-harmonic to first order; a mean over directions"], "in_general": "Phonons at a few wavevectors are calculated with the crystal pulled and pushed, after relaxing it in the chosen functional. Grüneisen's relation gives the expansion, at the volume of 0 K. Further anharmonicity and magnetic disorder are left out. For 50 simple crystals at 300 K, PBEsol and r²SCAN were typically 5–10% off measurement, and one time in ten a quarter off (Adachi, 2009; Corruccini and Gniewek, 1961; others). The DFT code gives the forces and stresses. Our own scripts take the compliance and the phonons by finite differences, and sum over the modes. Learned potentials, on structures that they relaxed, usually guide the choice of wavevectors and swelling.", "caveats": ["Learned potentials only chose its wavevectors and screened its stability.", "This first-order formula was chosen here over the full quasi-harmonic one because it matched measured expansions better, and this crystal may have been among those compared."]}, "values": {"mean_linear_thermal_expansion_at_300_K_by_r²SCAN_in_10⁻⁶/K": 3.8, "mean_linear_thermal_expansion_from_300_to_1000_K_by_r²SCAN_in_10⁻⁶/K": 5.1, "mean_Grüneisen_parameter_at_300_K_by_r²SCAN": 0.76, "thermal_pressure_coefficient_at_300_K_by_r²SCAN_in_MPa/K": 1.58, "Reuss_bulk_modulus_at_300_K_by_r²SCAN_in_GPa": "136.2 (and 140.1 at 0 K without vibrations)", "heat_capacity_at_constant_pressure_at_300_K_by_r²SCAN_in_J/(K·mol_of_atoms)": 19.6, "volume_at_300_K_with_vibrations_by_r²SCAN_in_Å³_per_atom": "15.71 (and 15.59 without them)", "mean_linear_thermal_expansion_at_300_K_in_the_full_quasi-harmonic_approximation_by_r²SCAN_in_10⁻⁶/K": 3.9, "share_of_the_positive_part_of_the_expansion_at_300_K_that_modes_with_a_negative_Grüneisen_parameter_cancel_by_r²SCAN_in_%": 13}, "structure": {"cell": {"a": 3.548, "c": 5.722}, "sites": [["In", "2b", "1/3", "2/3", 0], ["N", "2b", "1/3", "2/3", 0.3794]], "relaxed_in": "r²SCAN", "starting_structure": "a measured one from the Crystallography Open Database"}, "notes_on_the_results": {"notes": ["Thermal expansion, quasi-harmonic to first order, in the DFT code with r²SCAN. The phonons are frozen waves at 4 special wavevectors, in supercells of up to 16 atoms, with the crystal pulled and pushed by up to 0.8%. As a check, a set that samples the zone more coarsely (2 special wavevectors, in supercells of up to 16 atoms) gives a mean coefficient of 4.0 × 10⁻⁶/K and a mean Grüneisen parameter of 0.79. Both sets were chosen by the learned potentials PET-OMAD and PET-MAD, which give 4.4 and 3.8 × 10⁻⁶/K for the mean coefficient, on structures that the potentials relaxed and DFT didn't.", "At 300 K the mean linear coefficient is 3.8 × 10⁻⁶/K. The mean coefficient is 0.6 at 100 K, 2.5 at 200 K, 4.6 at 400 K, 5.0 at 500 K, 5.4 at 700 K, 5.6 at 1000 K and 5.7 at 1300 K, and averages 5.1 from 300 to 1000 K. The modes and the stiffness are kept as at 0 K, so a real crystal's coefficient usually rises further when hot.", "At 300 K the coefficient is the mean Grüneisen parameter, 0.76, times the heat capacity, 2.07 J/(K cm³), over three times the bulk modulus, 136.9 GPa by Reuss's bound, all at the volume that zero-point motion gives at 0 K. The first two multiply to the thermal pressure coefficient, by which the pressure rises at fixed volume: 1.58 MPa/K. The full quasi-harmonic approximation, which lets the crystal soften as it swells and here, as a simplification, takes each frequency as a straight line in the strain, gives 3.9 × 10⁻⁶/K, which is no surer.", "The lower half of the modes, at 137 cm⁻¹ on average and with 95% of their kinetic energy on In, have a Grüneisen parameter of 0.30, and add 0.9 × 10⁻⁶/K to the mean coefficient. For the upper half (526 cm⁻¹, 95% on N) those are 1.50 and 2.9. In the coarser set of wavevectors the parameters differ from these by up to 0.05, and the frequencies by up to 1%. Modes with a negative Grüneisen parameter cancel 13% of what the rest adds. In the coarser set that share is 11%.", "Zero-point motion changes the static crystal's volume by +0.59%, and warming to 300 K by a further +0.14%, which makes 15.71 Å³ per atom. That takes the bulk modulus from the static crystal's 140.1 GPa to 136.2. The heat capacity at 300 K is 19.5 J/(K·mol of atoms) at constant volume, and 19.6 at constant pressure.", "The calculated modes' frequencies follow, in cm⁻¹ at the volume of 0 K, with each one's Grüneisen parameter under an even pressure in brackets. At q = (0, 0, 1/4), which stands for 6.2% of the zone: 2 × 38 (−0.49), 2 × 83 (−0.64), 83 (1.29), 205 (1.10), 2 × 468 (1.62), 2 × 479 (1.66), 566 (1.37), 571 (1.32). At q = (1/4, 0, 1/4), which stands for 37.5% of the zone: 75 (−0.58), 75 (−0.56), 105 (−0.27), 138 (0.53), 158 (1.18), 198 (1.21), 472 (1.58), 482 (1.63), 499 (1.61), 526 (1.49), 565 (1.36), 588 (1.33). At q = (1/2, 0, 1/4), which stands for 18.8% of the zone: 92 (−0.74), 102 (−0.31), 119 (−0.22), 132 (0.32), 217 (1.01), 223 (1.24), 486 (1.57), 493 (1.63), 513 (1.59), 521 (1.46), 571 (1.40), 578 (1.37). At q = (1/4, 1/4, 1/4), which stands for 37.5% of the zone: 95 (−0.49), 122 (0.27), 132 (0.23), 147 (0.46), 199 (1.17), 210 (1.22), 481 (1.59), 511 (1.52), 526 (1.49), 538 (1.50), 561 (1.41), 575 (1.37). Here q is in the reciprocal axes of the conventional cell.", "In DFT the crystal is stable at the wavevectors that were calculated, near the volume that zero-point motion gives it, and hasn't been tested elsewhere. The electrons are smeared by 0.25 eV, which can hide an instability that comes from states near the Fermi level. The crystal is stable throughout the zone in the learned potentials PET-OMAD, PET-MAD and PET-OMat, on structures that the potentials relaxed and DFT didn't. Left out are defects, melting and other changes of phase, and any anharmonicity beyond the modes' shift with strain."]}, "run_times": {"this_calculation": ["The learned potential PET-OMAD, relaxation, and quasi-harmonic phonons in supercells (4-atom unit cell): 31 s on 4 vCPUs (AMD EPYC).", "The learned potential PET-MAD, relaxation, and quasi-harmonic phonons in supercells (4-atom unit cell): 43 s on 4 vCPUs (AMD EPYC).", "The learned potential PET-OMat, relaxation, and quasi-harmonic phonons in supercells (4-atom unit cell): 32 s on 4 vCPUs (AMD EPYC).", "r²SCAN single point, 10 runs (4 atoms, 2,560 k-points): 7 to 10 s each on 4 vCPUs (Intel Xeon), summing to 89 s.", "r²SCAN single point, 40 runs (16 atoms): from 12 s (120 k-points, 526 eV cutoff) to 67 s (140 k-points) on 16 vCPUs, summing to 17 min.", "Together these used 4.8 vCPU-hours."]}}